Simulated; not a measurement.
{"formula": "Ni5RhGe2", "space_group": "Pbam", "property": "relaxed structure and formation energy", "method": {"name": "r²SCAN", "program": "dft", "known_error": "On magnetic metals in our tests, it missed measured formation enthalpies by 0.08 eV per atom and volumes by 2% on average. Its competing phases and elements may have used any of our builds. Put on one zero, their energies agreed within 0.13 meV per atom in nine of ten, but about one magnetic run in fifty ended in another state."}, "notes": ["A learned potential took the relaxation's first steps, and DFT finished it. No distortion of lower symmetry was looked for, except any that an order of spins or orbitals brings, so the crystal may be unstable against one.", "The hull is built from a list of measured and predicted phases of these elements, in the same method. Most of those were relaxed by a learned potential and then loosely by DFT, which in a few left the potential's cell as it was.", "In our tests the cohesive energies of 22 transition metals missed by 0.4 eV per atom on average, and a compound carries its elements' errors in proportion.", "The states at the Fermi level are averaged over about 0.1 eV.", "A label such as Ni1 counts that element's sites, in the structure's order.", "The formation energy is relative to ferromagnetic fcc Ni, fcc Rh and diamond Ge.", "Our list of phases has no other structure of this formula, so none was compared."], "caution": "Some of these results are doubtful; see the notes after them.", "values": {"formation_energy_eV_per_atom": -0.245, "energy_above_hull_meV_per_atom": 37, "cohesive_energy_eV_per_atom": 4.8, "band_gap_eV": 0.0, "states_at_fermi_level_per_eV_per_atom": 0.54, "unenhanced_sommerfeld_coefficient_mJ_per_K2_per_mol_of_atoms": 1.27, "density_g_per_cm3": 9.7, "volume_Å3_per_atom": 11.59, "magnetic_order": "ferromagnetic", "kind_of_order_is_decided_in_this_method": true, "net_moment_μB_per_formula_unit": 1.33, "dimensions_of_bonding": 3, "is_polar": false, "nearest_neighbours_Å": {"Ni–Ge": 2.48, "Ni–Ni": 2.49, "Rh–Ge": 2.54}, "neighbours": {"Ni1": "6 Ni (2 at 2.51 and 4 at 2.53 Å), 4 Ge at 2.54 Å and 2 Rh at 2.56 Å [cuboctahedron]", "Ni2": "4 Ge (2 at 2.48 and 2 at 2.58 Å), 7 Ni at 2.49 to 2.56 Å and 1 Rh at 2.59 Å [cuboctahedron]", "Ni3": "4 Ge (1 at 2.48, 1 at 2.49 and 2 at 2.62 Å), 6 Ni (2 at 2.49, 2 at 2.52 and 2 at 2.53 Å) and 2 Rh at 2.60 Å [cuboctahedron]", "Rh": "4 Ge at 2.54 Å and 8 Ni (2 at 2.56, 2 at 2.59 and 4 at 2.60 Å) [cuboctahedron]", "Ge": "10 Ni at 2.48 to 2.62 Å and 2 Rh at 2.54 Å [cuboctahedron]"}, "shortest_distances_of_other_pairs_Å": {"Rh–Rh": 3.56, "Ge–Ge": 3.56}, "lowest_mixture_of_other_formulas": [{"formula": "Ni3Ge", "space_group": "Pm-3m", "share_of_atoms": 0.5, "formation_energy_eV_per_atom": -0.244, "structure_is_from": "the Materials Project"}, {"formula": "NiRhGe", "space_group": "Pnma", "share_of_atoms": 0.375, "formation_energy_eV_per_atom": -0.426, "structure_is_from": "OQMD"}, {"formula": "Ni", "share_of_atoms": 0.125}], "energy_above_that_mixture_meV_per_atom": 37}, "structure": {"cell": {"a": 5.115, "b": 10.182, "c": 3.559}, "sites": [["Ni", "2a", 0, 0, 0], ["Ni", "4g", 0.0143, 0.2461, 0], ["Ni", "4h", 0.2359, 0.869, 0.5], ["Rh", "2c", 0, 0.5, 0], ["Ge", "4h", 0.2511, 0.1259, 0.5]], "relaxed_in": "r²SCAN", "before_relaxation": {"source": "a calculated one from the Alexandria database", "space_group": "Pbam", "cell": {"a": 5.174, "b": 10.301, "c": 3.601}, "sites": [["Ni", "2a", 0, 0, 0], ["Ni", "4g", 0.0107, 0.2462, 0], ["Ni", "4h", 0.2392, 0.8693, 0.5], ["Rh", "2c", 0, 0.5, 0], ["Ge", "4h", 0.2486, 0.126, 0.5]]}}, "notes_on_the_results": {"notes": ["The relaxed crystal is itself among the listed phases, one from Alexandria.", "DFT often gives a metal weak moments that the real one lacks, so this one's may not be real."]}, "run_times": {"relaxation_and_ground_state": ["The learned potential PET-OMat, first guess at the structure, which DFT may not use (16 atoms): 8 s on 4 vCPUs (AMD EPYC).", "r²SCAN single point, 2 runs (16 atoms): 11 s (180 k-points, light settings) and 16 s (60 k-points, spin-polarised) on 4 vCPUs (AMD EPYC).", "r²SCAN single point, 20 runs (spin-polarised): from 12 s (16 atoms, 180 k-points, light settings) to 78 s (32 atoms, 96 k-points, light settings) on 16 vCPUs, summing to 9.4 min.", "r²SCAN relaxation (16 atoms, 216 k-points, spin-polarised, 5 steps): 25 s on 16 vCPUs (Intel Xeon).", "r²SCAN single point, 9 runs (spin-polarised): from 84 s to 27 min (both of those: 32 atoms, 96 k-points, light settings) on 16 vCPUs, summing to 48 min.", "r²SCAN single point with band energies (16 atoms, 480 k-points, bands at 228 k-points, spin-polarised): 48 s on 16 vCPUs (AMD EPYC).", "Together these used 16 vCPU-hours."]}}